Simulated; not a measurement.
{"formula": "LaYO3", "space_group": "Ibca", "property": "core-level binding energy in X-ray photoemission", "of": {"line": "O 1s"}, "method": {"name": "HSE06 without the valence electrons' spin–orbit coupling, with a core electron taken out of one atom in a supercell of 40 atoms, and the valence electrons relaxed (ΔSCF)", "program": "dft", "known_error": "In our tests without moments, this calculation in HSE06 missed 25 measured lines of B to Ti by 0.45 eV on average, mostly on the low side."}, "notes": ["The hole leaves the supercell charged. The DFT code adds 0.61 eV for its periodic images, with the electrons' permittivity of 3.9 that it gives in r²SCAN.", "Counted from the valence band's top, an energy tells as much of that top as of the atom's charge, and a spectrum that is counted from the Fermi level would lie higher.", "The sites of O are numbered as the structure lists them, and a value without a site is the mean over its atoms.", "The energies are the calculation's own, with no measured line to set their scale. In the supercell, the DFT code's search for a lower state of the electrons was off. Satellites, vibrations and surfaces are left out.", "The remaining notes are on the crystal's structure and ground state.", "The gap in r²SCAN is typically 20 to 30% too narrow, by our tests."], "caution": "The crystal's structure or ground state is in some doubt; see the notes after the results.", "structure": {"cell": {"a": 10.971, "b": 10.992, "c": 11.023}, "sites": [["La", "8a", 0, 0, 0], ["La", "8d", 0.25, 0.2236, 0], ["Y", "8c", 0.2182, 0, 0.25], ["Y", "8e", 0, 0.25, 0.2779], ["O", "16f", 0.098, 0.142, 0.1342], ["O", "16f", 0.1308, 0.1037, 0.8497], ["O", "16f", 0.1404, 0.1262, 0.3907]], "relaxed_in": "r²SCAN", "starting_structure": "an ordered model of a disordered alloy, made by putting other elements into a structure from the Materials Project or the Crystallography Open Database and relaxing it with the learned potential PET-OMat"}, "values": {"binding_energy_from_the_valence_band_top_eV": 525.94, "binding_energy_from_the_valence_band_top_by_site_eV": {"O1": 525.93, "O2": 525.88, "O3": 526.0}, "counted_from": "the valence band's top"}, "ground_state": {"method": "r²SCAN", "program": "dft", "energy_above_hull_meV_per_atom": 32, "magnetic_order": "none"}, "notes_on_the_results": {"notes": ["The same calculation in plain r²SCAN gives a mean of 527.36 eV. Part of that difference is the core's own, and alike in all of the element's crystals.", "The remaining notes are on the crystal's structure and ground state.", "Another structure of this formula, one from the Materials Project in space group Pnma, lies 16 meV per atom below the crystal."]}, "run_times": {"this_property": ["HSE06 single point (40 atoms, 2×2×2 k-mesh): 30 s on 16 vCPUs (AMD EPYC).", "r²SCAN DFPT permittivity and Born charges with their ground state (40 atoms, 16 k-points, further k-points of its own for the field's response): 27 s on 16 vCPUs (AMD EPYC).", "pydefect, image-charge correction: 2 s on 4 vCPUs (AMD EPYC).", "HSE06 ΔSCF core-level binding energy from a ground state and a spin-polarised core-hole run, 3 runs (40 atoms, 2×2×2 k-mesh): 9.4 to 12 min each on 32 vCPUs (AMD EPYC), summing to 33 min.", "r²SCAN single point (40 atoms, 2×2×2 k-mesh): 20 s on 4 vCPUs (AMD EPYC).", "r²SCAN ΔSCF core-level binding energy from a ground state and a spin-polarised core-hole run, 3 runs (40 atoms, 2×2×2 k-mesh): 32 to 42 s each on 16 vCPUs (AMD EPYC), summing to 1.8 min.", "Together these used 19 vCPU-hours."]}}